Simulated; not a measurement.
{"formula": "NdNbO4", "space_group": "C2/c", "property": "elastic stiffness", "method": {"name": "r²SCAN, from the stresses under strains of about 1% with the atoms relaxed, at 0 K", "program": "our DFT code", "known_error": "In our tests of r²SCAN on semiconductors and insulators without moments, the bulk modulus was typically 6% from the measured one (167 crystals), and the shear modulus 4%, mostly too high (57)."}, "notes": ["The constants are the independent ones, in Voigt's notation, with x along a and y in the plane of a and b.", "The first three moduli are a polycrystal's, as Hill's means of Reuss's and Voigt's bounds, and they give the sound speeds and the Debye temperature. The hydrostatic bulk modulus is a single crystal's, in the limit of zero pressure. The minimum conductivity is Cahill's estimate of what vibrations alone would carry in the same solid fully disordered, at high temperature, and isn't the crystal's.", "An elastically stable crystal can still have unstable vibrations.", "With 4f held in the core, any softening from those electrons' order or their response to a strain is left out. In our tests on 19 such crystals of trivalent lanthanides, eight of them elements, the bulk modulus was typically 4% from the measured one.", "The remaining notes are on the crystal's structure and ground state.", "Nd is calculated as trivalent, with its 4f electrons held in the core, so their moment and levels are left out. Its PAW file is pslibrary's, regenerated with an added f projector that was set by agreement with VASP.", "The gap in r²SCAN is usually too narrow, but the 4f levels that are left out, above all Pr's and Tb's, can really lie inside a wide gap, and make the real one narrower still."], "structure": {"cell": {"a": 7.303, "b": 11.363, "c": 5.197, "beta": 131.76}, "sites": [["Nd", "4e", 0, 0.1284, 0.25], ["Nb", "4e", 0, 0.608, 0.25], ["O", "8f", 0.1527, 0.2928, 0.6598], ["O", "8f", 0.2421, 0.4665, 0.1852]], "relaxed_in": "r²SCAN", "starting_structure": "a measured one from the Crystallography Open Database"}, "values": {"bulk_modulus_GPa": 125, "shear_modulus_GPa": 48.9, "young_modulus_GPa": 130, "poisson_ratio": 0.33, "elastically_stable": true, "elastic_constants_GPa": {"C11": 193, "C12": 56.9, "C13": 125, "C22": 197, "C23": 98.6, "C33": 262, "C44": 56.3, "C55": 59.7, "C66": 40.7, "C15": 42.5, "C25": 6.3, "C35": -23.2, "C46": 6.5}, "density_g_per_cm3": 6.22, "hydrostatic_bulk_modulus_GPa": 114, "bulk_modulus_bounds_GPa": [114, 135], "shear_modulus_bounds_GPa": [41.7, 56.1], "universal_anisotropy_index": 1.9, "bulk_over_shear_modulus": 2.55, "young_moduli_along_x_y_z_GPa": [83.4, 156, 113], "linear_compressibilities_along_x_y_z_per_TPa": [5.46, 3.99, -0.71], "longitudinal_sound_speed_km_per_s": 5.53, "transverse_sound_speed_km_per_s": 2.8, "mean_sound_speed_km_per_s": 3.14, "debye_temperature_K": 394, "minimum_lattice_thermal_conductivity_W_per_m_K": 1.1}, "ground_state": {"method": "r²SCAN", "program": "our DFT code", "energy_above_hull_meV_per_atom": 0, "magnetic_order_without_4f_moments": "none"}, "run_times": {"this_property": ["Our DFT code, r²SCAN relaxation in a fixed cell for the elastic constants, 8 runs (12 atoms, 120 k-points): from 8 s to 27 s (both of those: 6 steps) on 16 vCPUs, summing to 2.0 min.", "Our DFT code, r²SCAN relaxation in a fixed cell for the elastic constants (12 atoms, 120 k-points, 1 step): 10 s on 4 vCPUs (AMD EPYC).", "Together these used 33 vCPU-minutes."]}}